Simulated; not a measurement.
{"material": "amorphous SiO₂/largely crystalline HfO₂ with an oxide layer of 50% Pr and 50% W", "family": "dipole layers between amorphous silica and largely crystalline hafnia", "design": {"dopant": "Pr", "codopant": "W", "share": 50}, "added_cations_1e14_per_cm2": {"Pr": 3.63, "W": 3.63}, "method": "Learned potentials made this structure. NEP89 quenched the two films, and PET-MAD relaxed them, and then, with every mass set to 25 u, melted the middle of the stack at 5000 K, held it at 3200 K for 4.5 ps, cooled it to 1400 K in 9 ps and then to 100 K, and relaxed it. r²SCAN in our DFT code at 500 eV (PAW, Γ point, dipole correction) then relaxed it for up to 12 steps, towards 0.12 eV/Å. Atoms tagged 0 stayed where the potentials put them, and those tagged 2 moved as one body. The undoped stacks' and crystalline oxides' values were calculated beforehand in our DFT code, with the same PAW files. A threshold shift is the vacuum step of a blank, which is the same stack with a layer of HfO₂, less this stack's. The learned potential is poor for open 4f shells, so it melted La in place of Pr, and only the DFT relaxation tells the two apart. There Pr is trivalent, with its 4f electrons held in the core, so their levels are left out of the gap.", "check_against_measurements": "This method missed its check: for six elements, differences between mean shifts were 0.32 V off, where 0.25 was allowed and predicting no change gives 0.44. That supports a large change's direction, and not its size. The other quantities are unchecked. No measured shift was compared for Pr. No measured shift was compared for W.", "limits": "There is no silicon channel, gate metal or fixed charge, and the layer was put at the interface by hand. The potentials have no explicit long-range electrostatics. PET-MAD's energies favour large dipoles more than r²SCAN's do, so it probably exaggerates differences between layers. The slab's free faces can set its gap. The melt's height is fixed by an assumed volume for each oxide, which the added thickness mostly repeats.", "note": "This is one small glass. Its step scatters from glass to glass by 0.6 to 1.2 V, depending on the layer, so only the mean of many is a prediction. A state's shares are as our DFT code divides it among the atoms, and another division would give other shares.", "caution": "Some of these results are doubtful; see the notes after them.", "zero_of_the_shifts": "The blank only adds HfO₂ to HfO₂, which should shift nothing, yet its vacuum step lies 0.26 ± 0.05 V from that of the stack with no layer, for an unknown cause. So the zero of these shifts is unsure by about that much, and those from the blank were mostly more negative than the measured ones.", "threshold_shift_of_all_cells_V": {"mean": -0.408, "standard_error": 0.081, "cells": 127, "mean_from_the_stack_with_no_layer": -0.145}, "r2SCAN": {"vacuum_step_hafnia_less_silica_eV": -0.479, "slab_gap_eV": 2.433, "highest_filled_state_shares": {"Si": 0.0, "O": 0.95, "Hf": 0.05, "Pr": 0.0, "W": 0.0}, "lowest_empty_state_shares": {"Si": 0.01, "O": 0.4, "Hf": 0.04, "Pr": 0.0, "W": 0.55}, "threshold_shift_V": -1.064, "largest_force_left_eV_per_angstrom": 0.055, "dopants": {"Pr": {"effective_coordination_number": 5.84, "oxygen_bond_angstrom": 2.428, "share_of_its_oxygens_on_Si": 0.32, "share_of_its_oxygens_on_Hf": 0.47}, "W": {"effective_coordination_number": 4.43, "oxygen_bond_angstrom": 1.823, "share_of_its_oxygens_on_Si": 0.11, "share_of_its_oxygens_on_Hf": 0.61}}, "Si_O_Si_bridges": 44, "oxygens_on_one_Si": 8, "O_O_bonds": 0}, "structure_from_the_learned_potentials": {"cell_angstrom": [10.5, 10.5, 30.0], "elements": "Si O Si Si Si O O O O Si O O Si O O O O O Si O O Si O O Si Si O Si O Si O O O O Si O O Si O Si O O O Si Si O Si Si Si O Si O O O Si O O O O O O O O Si O O O O O Si O O Hf O Hf O O O O O O Hf O O O Hf Hf O Hf O O Hf Hf Hf O O Hf O Hf O O Hf Hf Hf O Hf O O O Hf O O Hf Hf Hf O O O O O O Hf O O Hf O O O O O O O O O O Hf O O Hf Hf O O O O O Pr O O O W W W O O O W Pr O O O Pr O Pr O O O O O O O", "tags": "00001001110001000001110011011001110110111000011011000011100110111100100022121212221221212222211121112112212222112212212112211122222111111211111111111111111111111111111111", "positions_angstrom": [[8.664, 9.329, 6.185], [10.185, 8.838, 6.124], [7.684, 6.596, 6.038], [7.259, 2.282, 8.464], [7.682, 9.058, 11.568], [2.057, 10.131, 6.106], [5.978, 1.662, 7.67], [2.692, 5.645, 11.281], [4.528, 7.493, 11.822], [2.785, 2.357, 9.023], [9.453, 3.037, 5.191], [3.985, 9.291, 7.581], [4.941, 5.082, 6.211], [10.138, 10.35, 9.468], [10.035, 4.465, 7.44], [1.264, 8.725, 8.169], [8.048, 9.364, 7.705], [1.68, 3.224, 8.237], [7.469, 8.053, 8.504], [4.917, 3.477, 12.585], [3.562, 7.326, 9.416], [4.701, 3.429, 17.925], [6.226, 5.941, 5.695], [8.746, 0.332, 5.574], [5.238, 4.355, 9.133], [3.953, 6.442, 10.726], [8.416, 2.32, 7.348], [9.189, 0.801, 10.363], [4.128, 3.201, 9.298], [5.539, 1.998, 6.124], [4.389, 0.881, 5.854], [1.361, 9.063, 13.726], [10.09, 7.678, 9.876], [7.87, 1.402, 9.651], [3.386, 0.126, 6.895], [2.206, 1.78, 10.398], [0.535, 4.858, 9.94], [2.026, 5.938, 6.058], [8.535, 10.427, 11.566], [4.719, 9.103, 11.692], [6.746, 3.713, 9.073], [6.88, 1.986, 5.201], [7.811, 8.13, 5.436], [4.512, 8.522, 8.882], [0.859, 4.606, 8.354], [10.085, 2.002, 10.976], [1.116, 2.043, 11.543], [1.22, 8.806, 6.548], [1.243, 4.985, 11.479], [5.139, 5.413, 10.34], [9.922, 4.499, 5.811], [8.8, 5.603, 5.416], [1.813, 5.718, 7.659], [5.887, 7.891, 8.364], [1.909, 9.836, 12.375], [1.384, 3.506, 12.132], [6.217, 9.468, 12.247], [4.932, 5.23, 7.814], [3.539, 5.602, 5.593], [1.489, 9.204, 10.937], [1.311, 0.829, 12.59], [0.9, 5.006, 5.295], [4.735, 9.539, 10.129], [0.502, 8.939, 9.605], [7.565, 8.271, 10.128], [8.372, 8.062, 12.592], [4.967, 3.49, 5.9], [1.839, 7.519, 5.805], [3.541, 9.849, 12.493], [8.409, 1.913, 5.777], [7.998, 6.759, 7.652], [3.024, 1.074, 8.139], [6.252, 5.238, 23.283], [7.364, 3.488, 22.993], [4.822, 10.454, 20.663], [10.086, 10.486, 22.795], [3.181, 5.737, 20.198], [7.695, 1.739, 24.807], [8.461, 2.242, 17.96], [4.886, 1.736, 24.759], [10.084, 3.481, 22.791], [3.588, 10.486, 24.382], [0.857, 1.701, 21.144], [2.116, 10.485, 22.99], [7.366, 10.491, 22.993], [2.137, 8.869, 19.099], [1.001, 1.736, 23.272], [6.08, 5.515, 21.136], [1.002, 8.736, 23.275], [2.444, 8.737, 24.804], [2.443, 1.738, 24.798], [8.84, 3.486, 24.38], [1.002, 5.234, 23.273], [10.071, 3.43, 20.636], [7.958, 0.987, 15.796], [9.643, 9.231, 15.894], [6.253, 8.74, 23.281], [8.497, 6.768, 19.336], [10.096, 7.102, 20.621], [8.125, 3.848, 20.317], [4.836, 10.489, 22.799], [4.666, 6.951, 20.73], [2.426, 5.787, 18.428], [8.84, 10.488, 24.382], [7.697, 5.237, 24.809], [9.414, 0.389, 17.017], [10.138, 1.737, 24.751], [4.887, 5.237, 24.758], [2.115, 6.986, 22.991], [6.25, 1.739, 23.282], [5.839, 3.458, 19.112], [3.352, 1.587, 21.016], [3.589, 6.985, 24.383], [3.586, 3.486, 24.382], [9.97, 10.394, 20.654], [10.083, 6.985, 22.791], [4.886, 8.736, 24.754], [6.318, 0.083, 19.215], [2.443, 5.236, 24.804], [1.506, 4.512, 16.948], [6.015, 1.57, 21.21], [8.842, 6.986, 24.383], [7.696, 8.742, 24.808], [1.704, 9.451, 16.939], [7.052, 5.252, 19.382], [3.254, 7.492, 17.996], [4.835, 6.986, 22.798], [10.138, 5.234, 24.748], [4.835, 3.486, 22.799], [2.115, 3.488, 22.986], [10.138, 8.731, 24.751], [7.235, 8.447, 17.318], [0.861, 8.739, 20.994], [6.014, 8.757, 21.081], [8.876, 1.566, 20.74], [7.323, 8.728, 19.302], [0.364, 5.246, 21.104], [7.364, 6.99, 22.998], [7.22, 1.951, 19.697], [7.416, 2.986, 16.305], [3.475, 8.068, 15.294], [8.788, 8.741, 20.87], [3.523, 8.702, 20.546], [3.402, 0.134, 18.987], [0.372, 1.782, 16.803], [5.44, 6.805, 16.55], [5.12, 5.52, 14.567], [0.219, 5.821, 12.338], [5.869, 7.035, 19.066], [1.777, 8.45, 15.457], [0.065, 3.542, 17.307], [2.3, 1.574, 19.614], [0.973, 2.916, 19.12], [9.367, 4.044, 16.048], [3.365, 2.653, 18.474], [6.026, 4.47, 13.442], [8.908, 6.172, 11.142], [7.173, 3.39, 14.368], [0.991, 0.163, 19.211], [9.866, 4.589, 18.622], [9.061, 6.704, 16.764], [7.153, 5.018, 17.307], [7.693, 9.178, 14.703], [7.039, 5.364, 12.282], [7.543, 7.051, 15.206], [4.178, 4.939, 17.615], [0.931, 6.957, 15.823], [8.966, 10.061, 18.784], [5.472, 2.717, 16.704], [0.846, 7.161, 18.94]]}, "structure_after_r2SCAN": {"cell_angstrom": [10.5, 10.5, 30.0], "elements": "Si O Si Si Si O O O O Si O O Si O O O O O Si O O Si O O Si Si O Si O Si O O O O Si O O Si O Si O O O Si Si O Si Si Si O Si O O O Si O O O O O O O O Si O O O O O Si O O Hf O Hf O O O O O O Hf O O O Hf Hf O Hf O O Hf Hf Hf O O Hf O Hf O O Hf Hf Hf O Hf O O O Hf O O Hf Hf Hf O O O O O O Hf O O Hf O O O O O O O O O O Hf O O Hf Hf O O O O O Pr O O O W W W O O O W Pr O O O Pr O Pr O O O O O O O", "tags": "00001001110001000001110011011001110110111000011011000011100110111100100022121212221221212222211121112112212222112212212112211122222111111211111111111111111111111111111111", "positions_angstrom": [[8.664, 9.329, 6.185], [10.185, 8.838, 6.124], [7.684, 6.596, 6.038], [7.259, 2.282, 8.464], [7.688, 9.006, 11.563], [2.057, 10.131, 6.106], [5.978, 1.662, 7.67], [2.739, 5.546, 11.25], [4.524, 7.463, 11.83], [2.776, 2.349, 9.034], [9.453, 3.037, 5.191], [3.985, 9.291, 7.581], [4.941, 5.082, 6.211], [10.145, 10.345, 9.444], [10.035, 4.465, 7.44], [1.264, 8.725, 8.169], [8.048, 9.364, 7.705], [1.68, 3.224, 8.237], [7.469, 8.053, 8.504], [5.366, 2.632, 11.952], [3.578, 7.31, 9.424], [4.976, 2.338, 17.508], [6.226, 5.941, 5.695], [8.746, 0.332, 5.574], [5.239, 4.345, 9.13], [3.971, 6.412, 10.725], [8.416, 2.32, 7.348], [9.188, 0.77, 10.356], [4.107, 3.215, 9.29], [5.539, 1.998, 6.124], [4.389, 0.881, 5.854], [1.445, 8.726, 13.561], [10.045, 7.67, 9.803], [7.88, 1.404, 9.649], [3.386, 0.126, 6.895], [2.195, 1.751, 10.399], [0.536, 4.836, 9.949], [2.026, 5.938, 6.058], [8.552, 10.346, 11.524], [4.738, 9.076, 11.695], [6.745, 3.719, 9.027], [6.88, 1.986, 5.201], [7.811, 8.13, 5.436], [4.512, 8.522, 8.882], [0.859, 4.606, 8.354], [10.086, 1.948, 11.007], [1.117, 1.959, 11.57], [1.22, 8.806, 6.548], [1.277, 4.92, 11.488], [5.177, 5.392, 10.36], [9.922, 4.499, 5.811], [8.8, 5.603, 5.416], [1.813, 5.718, 7.659], [5.887, 7.891, 8.364], [1.92, 9.716, 12.342], [1.385, 3.438, 12.147], [6.239, 9.361, 12.284], [4.932, 5.23, 7.814], [3.539, 5.602, 5.593], [1.505, 9.145, 10.878], [1.303, 0.703, 12.586], [0.9, 5.006, 5.295], [4.762, 9.521, 10.136], [0.481, 8.921, 9.583], [7.548, 8.219, 10.131], [8.372, 7.928, 12.519], [4.967, 3.49, 5.9], [1.839, 7.519, 5.805], [3.55, 9.823, 12.47], [8.409, 1.913, 5.777], [7.998, 6.759, 7.652], [3.024, 1.074, 8.139], [6.53, 4.144, 22.873], [7.642, 2.394, 22.582], [5.084, 9.377, 20.253], [10.363, 9.391, 22.385], [3.476, 4.632, 19.786], [7.972, 0.645, 24.396], [8.772, 1.244, 17.565], [5.163, 0.641, 24.348], [10.362, 2.387, 22.381], [3.866, 9.391, 23.972], [1.145, 0.631, 20.725], [2.394, 9.39, 22.58], [7.643, 9.396, 22.583], [2.4, 7.785, 18.697], [1.278, 0.641, 22.862], [6.382, 4.436, 20.72], [1.28, 7.641, 22.864], [2.722, 7.642, 24.394], [2.721, 0.644, 24.388], [9.118, 2.391, 23.97], [1.28, 4.14, 22.863], [10.334, 2.354, 20.229], [8.242, 0.04, 15.438], [9.718, 8.215, 15.614], [6.531, 7.645, 22.871], [8.772, 5.728, 18.858], [10.37, 6.007, 20.188], [8.392, 2.776, 19.921], [5.114, 9.394, 22.388], [4.943, 5.851, 20.328], [2.708, 4.717, 18.026], [9.117, 9.393, 23.971], [7.974, 4.142, 24.399], [9.714, -0.595, 16.673], [10.416, 0.642, 24.341], [5.164, 4.142, 24.347], [2.392, 5.891, 22.581], [6.528, 0.644, 22.872], [6.131, 2.385, 18.68], [3.629, 0.512, 20.606], [3.866, 5.89, 23.973], [3.864, 2.391, 23.972], [10.225, 9.306, 20.26], [10.361, 5.89, 22.381], [5.164, 7.641, 24.344], [6.547, -0.991, 18.796], [2.721, 4.141, 24.393], [1.759, 3.513, 16.53], [6.306, 0.477, 20.797], [9.12, 5.891, 23.972], [7.974, 7.647, 24.398], [1.837, 8.402, 16.62], [7.342, 4.18, 18.961], [3.521, 6.418, 17.56], [5.113, 5.892, 22.388], [10.416, 4.139, 24.338], [5.113, 2.391, 22.389], [2.393, 2.393, 22.576], [10.416, 7.636, 24.34], [7.328, 7.406, 16.919], [1.126, 7.646, 20.573], [6.295, 7.673, 20.661], [9.154, 0.492, 20.341], [7.564, 7.642, 18.919], [0.638, 4.163, 20.695], [7.642, 5.895, 22.588], [7.502, 0.866, 19.292], [7.692, 2.017, 15.885], [3.538, 7.163, 14.829], [9.057, 7.648, 20.458], [3.811, 7.61, 20.122], [3.647, -0.942, 18.582], [0.661, 0.778, 16.353], [5.637, 5.688, 16.149], [5.284, 4.541, 14.065], [0.303, 5.812, 12.347], [6.127, 5.925, 18.658], [1.864, 7.596, 15.031], [0.329, 2.528, 16.9], [2.562, 0.501, 19.209], [1.23, 1.842, 18.691], [9.638, 3.062, 15.636], [3.645, 1.571, 18.072], [6.346, 3.609, 12.973], [8.977, 6.124, 11.142], [7.403, 2.493, 13.969], [1.231, -0.904, 18.812], [10.129, 3.54, 18.237], [9.239, 5.712, 16.231], [7.393, 3.993, 16.866], [7.59, 8.355, 14.695], [7.402, 4.6, 11.923], [7.628, 6.051, 14.755], [4.446, 3.843, 17.186], [0.997, 6.08, 15.245], [9.166, 9.04, 18.402], [5.758, 1.642, 16.282], [1.14, 6.068, 18.541]]}, "notes_on_the_results": {"known_limit": "Where our DFT code holds a lanthanide's 4f shell in the core, it uses pslibrary's PAW files with an added f projector. That projector was set by agreement with VASP, so a repeat in VASP isn't wholly independent. "}, "run_times": ["melt and quench of 2 cells with the learned potential PET-MAD, 64 runs (170 atoms): 2,576 to 5,684 s each on 4 vCPUs (AMD EPYC, Intel Xeon).", "r²SCAN relaxation in our DFT code, 128 runs (170 atoms): 158 to 1,750 s each on 16 vCPUs (AMD EPYC, Intel Xeon).", "HSE06 single point in our DFT code, 4 runs (170 atoms): 580 to 999 s each on 16 vCPUs (AMD EPYC, Intel Xeon)."]}